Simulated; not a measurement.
{"formula": "WS2", "space_group": "P6_3/mmc", "property": "Bader charges", "method": {"name": "r²SCAN+rVV10, with Bader's analysis of the density", "program": "our DFT code", "known_error": "In our tests on over 100 crystals, our DFT code's and VASP's mean charges of an element differed by 0.01 e in the median, and by about 0.3 e at most, in perchlorates, where our DFT code's match a calculation with all the electrons."}, "notes": ["A Bader charge is not an oxidation state: in a salt it's usually smaller, and in an alloy it also counts how the atoms share the space.", "Our own script averages the atoms' charges, and gives any maximum of the density on a bond between two like atoms of a non-metal or metalloid to those atoms.", "The values leave out spin–orbit coupling.", "The remaining notes are on the crystal's structure and ground state.", "A crystal with this formula and space group has been made, but this one began from another, predicted structure, and needn't have the same arrangement of atoms.", "The gap in r²SCAN+rVV10 is typically 20 to 30% too narrow, by our tests."], "values": {"mean_charges_e": {"W": 1.46, "S": -0.73}, "mean_basin_volumes_Å3": {"W": 12.7, "S": 21.2}}, "structure": {"cell": {"a": 3.173, "c": 12.623}, "sites": [["W", "2b", 0, 0, 0.25], ["S", "4f", "1/3", "2/3", 0.1263]], "relaxed_in": "r²SCAN+rVV10", "starting_structure": "a calculated one from the Open Quantum Materials Database"}, "ground_state": {"method": "r²SCAN+rVV10", "program": "our DFT code", "energy_above_hull_meV_per_atom": 6, "magnetic_order": "none"}, "notes_on_the_results": {"notes": ["The remaining notes are on the crystal's structure and ground state.", "The crystal lies 6 meV per atom above another structure of this formula, a measured one (COD 9012191) in space group P6_3/mmc too but with its atoms arranged differently."]}, "run_times": {"this_property": ["Our DFT code, r²SCAN+rVV10 single point with Bader charges (6 atoms, 432 k-points): 9 s on 4 vCPUs (AMD EPYC)."]}}